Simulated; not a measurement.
{"formula": "V2Mn4Al3", "space_group": "P-3m1", "property": "plasma frequency and Fermi velocity", "method": {"name": "r²SCAN", "program": "The DFT code and BoltzTraP2 26.3.1", "known_error": "In our tests on 28 metals, its plasma frequencies missed the measured ones by 13% in the median and were mostly too high, most of all in the magnets Fe and FeSn, at 1.7 and 2.6 times the measured."}, "notes": ["BoltzTraP2 interpolated the bands from 288 irreducible k-points. The sums over the Fermi surface are at 300 K, without spin–orbit coupling. The plasma frequency is Drude's, unscreened. All electrons are taken to have one mean free path λ, which isn't calculated. Correlations that make electrons heavier are left out.", "These are the figures of the magnetic order that is given, and can change much with that order.", "The remaining notes are on the crystal's structure and ground state.", "r²SCAN can give a metal moments that are too large, or that the real one lacks, and can choose the wrong order.", "r²SCAN's large moments on Mn made several metals' volumes over 5% too large in our tests."], "structure": {"cell": {"a": 4.28, "c": 7.915}, "sites": [["V", "2d", "1/3", "2/3", 0.2193], ["Mn", "2c", 0, 0, 0.3337], ["Mn", "2d", "1/3", "2/3", 0.8914], ["Al", "1a", 0, 0, 0], ["Al", "2d", "1/3", "2/3", 0.5671]], "relaxed_in": "r²SCAN", "starting_structure": "a calculated one from the Alexandria database"}, "values": {"plasma_frequency_eV": 1.71, "rms_fermi_velocity_1e5_m_per_s": 1.85, "resistivity_times_mean_free_path_1e-16_ohm_m2": 35.0, "lowest_plasma_frequency_eV": 1.0, "highest_plasma_frequency_eV": 1.97, "resistivity_times_mean_free_path_along_best_axis_1e-16_ohm_m2": 27.0, "resistivity_times_mean_free_path_along_worst_axis_1e-16_ohm_m2": 84.5}, "ground_state": {"method": "r²SCAN", "program": "dft", "energy_above_hull_meV_per_atom": 15, "magnetic_order": "antiferromagnetic"}, "notes_on_the_results": {"notes": ["The plasma frequency is 1.97 eV in the ab plane and 1.00 along c, with a root mean square of 1.71. On their own k-mesh, these sums have 0.45 states per eV and atom at the Fermi level.", "The resistivity times λ is 27.0 × 10⁻¹⁶ Ω m² in the ab plane and 84.5 along c, with a harmonic mean of 35.0."]}, "run_times": {"this_property": ["r²SCAN single point with band energies, 5 runs (18 atoms, 450 k-points, spin-polarised): from 27 s (bands at 42 k-points) to 76 s (bands at 320 k-points) on 16 vCPUs (AMD EPYC), summing to 4.5 min.", "BoltzTraP2, band interpolation and Boltzmann transport, 3 runs (18 atoms, 14 bands): from 4 s (101 irreducible k-points) to 6 s (288 irreducible k-points) on 4 vCPUs (AMD EPYC), summing to 15 s.", "Together these used 73 vCPU-minutes."]}}